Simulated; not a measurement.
{"formula": "InTaO4", "space_group": "P2/c", "property": "point defect", "of": {"defect": "interstitial Ta"}, "method": {"name": "DD-RSH-CAM supercell at one k-point, with the atoms held where r²SCAN left them after a search in PBEsol, and corrected for its size", "program": "VASP 6.6.1, with our DFT code for the band gap and the permittivities, and pydefect 0.10.1 for the correction", "known_error": "This sort of defect wasn't checked systematically, but donors' levels deeper than 0.1 eV were 0.4 eV from measured ones on average, and anion vacancies' 0.2 eV."}, "notes": ["Charges from +5 to −1 were calculated, in a supercell of 96 atoms whose images lie 11.3 Å apart. There, at one mean-value k-point, away from Γ, VASP relaxed 15 defect structures with PBEsol, and then, with r²SCAN, the best at each charge that the defect held. A relaxation stops, often at its first step in the second functional, once it is predicted to gain under 4 meV more in the first or 8 meV in the second, and that gain is counted. One that runs out of steps may have up to 50 meV left. The size correction (after Kumagai and Oba) uses a static permittivity of 15 to 21 by axis.", "Each charge's spin was chosen in PBEsol, at a k-point that splits degenerate levels, so a higher one may be the true one. Only its likeliest places were calculated, so a lower one may have been missed. Only the nearest neighbours are listed, so longer bonds may be left out.", "The remaining notes are on the crystal's structure and ground state.", "In a wide-gap oxide of Ti, V, Nb, Ta, Mo or W, the gap in r²SCAN is typically 0 to 15% below the measured edge of absorption, by our tests."], "caution": "Some of these results are doubtful; see the notes after them.", "structure": {"cell": {"a": 4.842, "b": 5.799, "c": 5.168, "beta": 91.31}, "sites": [["In", "2e", 0, 0.1771, 0.25], ["Ta", "2f", 0.5, 0.6732, 0.25], ["O", "4g", 0.2404, 0.1202, 0.5993], ["O", "4g", 0.2856, 0.397, 0.0633]], "relaxed_in": "r²SCAN", "starting_structure": "a measured one from the Crystallography Open Database"}, "values": {"host_band_gap_eV": 6.51, "stable_charges": [5, 3, 2, 1, 0, -1], "further_charges_may_be_stable": true, "transition_levels": [{"charges": "+5/+3", "above_valence_band_eV": 3.84, "below_conduction_band_eV": 2.67}, {"charges": "+3/+2", "above_valence_band_eV": 4.74, "below_conduction_band_eV": 1.77}, {"charges": "+2/+1", "above_valence_band_eV": 4.79, "below_conduction_band_eV": 1.71}, {"charges": "+1/0", "above_valence_band_eV": 5.36, "below_conduction_band_eV": 1.15}, {"charges": "0/-1", "above_valence_band_eV": 6.26, "below_conduction_band_eV": 0.25}]}, "ground_state": {"method": "r²SCAN", "program": "our DFT code", "energy_above_hull_meV_per_atom": 0, "magnetic_order": "none"}, "notes_on_the_results": {"notes": ["VASP then ran DD-RSH-CAM on seven of the defect's structures and on the perfect cell, with the atoms held. Those are the states that were stable in r²SCAN or might become so, and the hybrid hasn't tested any other charge. The valence-band top is the perfect cell's highest level, moved by r²SCAN's step from its k-point to the true top, and the gap of 6.5 eV is DD-RSH-CAM's by our DFT code. These values leave out spin–orbit coupling, which hardly changes the ground state's gap. DD-RSH-CAM's share of exact exchange falls from 100% at short range to 22% at long range, which is the inverse of the crystal's electronic permittivity, and is half way between at 0.3 Å. Where a band edge is made of d levels whose shell isn't full, DD-RSH-CAM's gap can be far too wide: by 1 to 3 eV in the monoxides from MnO to NiO (Liu et al., 2020, J. Phys.: Condens. Matter 32, 015502). In our tests it is 0.7 eV too wide in TiO₂, whose shell is empty, and in LiCoO₂, whose cobalt has no moment, it is 6.5 eV where HSE06 gives 4.2.", "As the Fermi level rises through the gap, the defect's charge goes from +5 to +3, then +2, then +1, then 0, then −1. (+5/+3) lies 3.84 eV above the valence-band top and 2.67 eV below the conduction-band bottom. It takes more than one electron at once, but there the charge +4 lies 0.04 eV higher, so near that a negative U isn't shown. (+3/+2) lies 4.74 eV above the valence-band top and 1.77 eV below the conduction-band bottom. (+2/+1) lies 4.79 eV above the valence-band top and 1.71 eV below the conduction-band bottom. (+1/0) lies 5.36 eV above the valence-band top and 1.15 eV below the conduction-band bottom. (0/−1) lies 6.26 eV above the valence-band top and 0.25 eV below the conduction-band bottom.", "Counting from the valence-band top, the study from r²SCAN's energies, in HSE06's gap of 5.3 eV, has (+5/+3) at 3.11 eV; (+3/+2) at 3.94 eV; (+2/+1) at 4.00 eV; (+1/0) at 4.46 eV. That puts (+5/+3) 2.19 eV, (+3/+2) 1.36 eV, (+2/+1) 1.30 eV and (+1/0) 0.84 eV below HSE06's conduction-band bottom.", "At a charge of +3, it has 6 O at 1.95 to 2.18 Å. At a charge of +2, with one unpaired electron and 76% of the atoms' spin on two Ta, it has 6 O at 2.01 to 2.15 Å. At a charge of +1, it has 6 O at 2.01 to 2.21 Å. At a charge of +5, it has 6 O at 1.91 to 2.04 Å. At a charge of 0, with one unpaired electron and 79% of the atoms' spin on two Ta, it has 6 O at 2.09 to 2.21 Å.", "At a charge of −1, DD-RSH-CAM leaves a force of 1.0 eV/Å, net of any in the perfect cell, on an atom, so that state might gain up to some tenths of an eV by relaxing.", "Where Ta has a partly filled d or f shell, its levels are less sure, since its structures and spins are r²SCAN's, and a hybrid too can misplace such a shell. At a charge of +5 the correction for the cell's size is 3.4 eV. It takes the charge as a point, and hasn't been tested here at so high a charge, so what rests on that state is less sure than usual.", "The charge +2 is stable by only 0.02 eV, which is within this method's error, so it may not be stable at all."]}, "run_times": {"this_property": ["Our DFT code, r²SCAN DFPT permittivity and Born charges with their ground state (12 atoms, 72 k-points, further k-points of its own for the field's response): 11 s on 16 vCPUs (Intel Xeon).", "Our DFT code, RPA@r²SCAN dielectric matrix at one q-point with its ground state (12 atoms, 4 k-points, 1,302 empty bands, 150 eV screening cutoff): 17 s on 16 vCPUs (AMD EPYC).", "Our DFT code, DD-RSH-CAM single point (12 atoms, 36 k-points): 28 s on 16 vCPUs (AMD EPYC).", "Our DFT code, DD-RSH-CAM's screened stand-in single point with band energies (12 atoms, 36 k-points, bands at 8 k-points): 66 s on 16 vCPUs (AMD EPYC).", "Our DFT code, r²SCAN single point (12 atoms, 72 k-points): 6 s on 4 vCPUs (AMD EPYC 9R45).", "Our DFT code, HSE06 single point with band energies (12 atoms, 36 k-points, bands at 8 k-points): 49 s on 16 vCPUs (AMD EPYC).", "Our DFT code, r²SCAN single point with band energies (12 atoms, 128 k-points, bands at 4 k-points): 11 s on 4 vCPUs (AMD EPYC).", "Our DFT code, r²SCAN DFPT Γ-point phonons, permittivity and Born charges with their ground state (12 atoms, 72 k-points, further k-points of its own for the field's response): 18 s on 16 vCPUs (AMD EPYC).", "pydefect, finite-size charge corrections, 25 runs: 2 to 3 s each on 4 vCPUs (AMD EPYC), summing to 63 s.", "Its runs, timed or not, include those on the perfect crystal, and the semilocal search for the defect's structures."]}}